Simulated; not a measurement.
{"reaction": "Nb(OMe)5 + H2O → Nb(OH)(OMe)4 + MeOH", "what": "Exchange of OMe in pentamethoxoniobium with H2O, in the gas", "ligands": {"OMe": "methoxo", "OH": "hydroxo"}, "about": "Each species is calculated as one uncharged molecule in vacuum, in its lowest form found, whatever its form in a real solid, liquid or vapour. Molecules are chosen to fill series, and some have never been made.", "series": ["Exchange of X in NbX5 with H2O, in the gas"], "method": {"program": "The DFT code, in Gaussian basis sets, with all electrons and scalar relativity (X2C).", "structures": "Shapes, conformers and spins were searched with the learned potential OrbMol-v2. The lowest few of each spin were then relaxed in PBE0-D3(BJ), which also gave the harmonic vibrations. That used x2c-TZVPPall on C and H, and the energies' basis on other atoms.", "energies": "Single points on those structures, each with a search for lower electronic states, in x2c-TZVPPall (quadruple zeta from K on) with added diffuse functions, and with no counterpoise correction. Open shells are unrestricted, and so is a singlet where that lowers it. Each species has the spin that is lowest in ωB97M-V, which is the main method. ωB97M(2) is a double hybrid.", "CCSD(T)": "On restricted Hartree–Fock orbitals, in x2c-TZVPPall, plus MP2's change on going to x2c-QZVPPall with added diffuse functions. Hf to Hg instead have cc-pwCVTZ-PP and cc-pwCVQZ-PP, with core potentials. The valence is correlated, with any shells just under it, and the rest is frozen. It isn't extrapolated to a complete basis.", "thermal_terms": "An ideal gas at 1 bar, of rigid rotors with PBE0-D3(BJ)'s unscaled harmonic vibrations. The entropy of modes under about 100 cm⁻¹ is damped by Grimme's formula. Only one conformer counts, so entropies and free energies of floppy molecules are rough. All the methods share these terms, and the spin–orbit shift.", "charges_and_bond_orders": "Intrinsic charges and spin populations come from the DFT code's own form of intrinsic atomic orbitals, and bond orders are Wiberg–Mayer indices in similar orbitals.", "spin_orbit_coupling": "Its shift is that of self-consistent two-component PBE0, in a triple-zeta basis with spin–orbit core potentials on heavy atoms. A light degenerate radical has its first-order lowering instead, and a free F, Cl or Br atom has its hydride's shift plus that lowering (an atom's from the DFT code's built-in PBE atom)."}, "check_against_measurements": "This reaction counts as unchecked, as the check had too few cases like it. On 30 measured exchange enthalpies (nearly all the mean, per ligand, of replacing all of a centre's halides, methyls or hydrides with HF or water), ωB97M-V is off by a mean of 5 kJ/mol (11%), and passes the marks that were set beforehand.", "check_of_the_search": "Of 139 random reactions that were searched again, with 2.5 times the effort and other random starts, 0 of 263 species and 2 of 32 saddles came out over 4 kJ/mol lower. The largest fall in a barrier was 41 kJ/mol (13%). The reaction enthalpies moved by a mean of 0.1 kJ/mol (0.04%). That leaves out 1 whose repeat hadn't ended.", "products_less_reactants": {"enthalpy_at_298_K_kJ_per_mol": {"ωB97M-V": 5.4, "PBE0-D3(BJ)": 5.0, "r²SCAN-D4": 5.0, "ωB97M(2)": 7.1, "CCSD(T)": 8.8}, "agreement": "The 5 values agree on its sign. They span 4 kJ/mol, or 72% of ωB97M-V's.", "its_parts_kJ_per_mol": {"ωB97M-V electronic energy": 3.9, "spin–orbit shift": 0.0, "PBE0-D3(BJ) zero-point energy": 4.9, "heating to 298 K": -3.5}, "PBE0-D3(BJ)_entropy_at_298_K_J_per_mol_K": 9, "ωB97M-V_Gibbs_energy_at_1_bar_kJ_per_mol": {"298 K": 3, "500 K": 0, "700 K": -3}, "D3(BJ)_dispersion's_part_of_PBE0's_value_kJ_per_mol": 5.5}, "barrier": {"path": "One step, in the reactant's spin, in which one molecule of the co-reactant binds to the centre, and passes a hydrogen to the leaving ligand's donor atom. No other mechanism was searched, and one may be faster. Any complex of the two reactants isn't calculated here. Where a Lewis acid meets a base such as NH3 or H2O, the barrier from their complex can be higher by 100 kJ/mol or more.", "search": "It's the lowest found in 48 tries with the learned potential OrbMol-v2, refined in PBE0-D3(BJ). Only the potential's own saddle, which lies close by, was followed downhill to both sides.", "check_against_measurements": "This kind of step is unchecked, as the check had no such case. A check on 9 measured activation energies (of β-hydride elimination from alkyls of B, Al and Ga, and of the decay of SiH4, Si2H6 and GeH4) missed its marks, as only 5 gave a saddle in PBE0. With ωB97M-V added for such saddles, 9 of the same cases give one, and ωB97M-V is off by a mean of 10 kJ/mol (6.3%), and most on Si2H6, whose saddle lies under its products. Its changes between like molecules are 83% off, and too few are clear for a verdict.", "notes": ["The saddle lies below the separate reactants, which first bind to each other.", "In enthalpy the saddle lies below the separate products, so parting those takes more than this barrier."], "from_the_separate_reactants_to_the_saddle_without_tunnelling": {"enthalpy_at_298_K_kJ_per_mol": {"ωB97M-V": -18.4, "PBE0-D3(BJ)": -19.8, "r²SCAN-D4": -28.3, "ωB97M(2)": -17.3, "CCSD(T)": -19.5}, "agreement": "The 5 values agree on its sign. They span 11 kJ/mol, or 60% of ωB97M-V's.", "its_parts_kJ_per_mol": {"ωB97M-V electronic energy": -13.3, "spin–orbit shift": 0.0, "PBE0-D3(BJ) zero-point energy": 1.0, "heating to 298 K": -6.3}, "PBE0-D3(BJ)_entropy_at_298_K_J_per_mol_K": -167, "ωB97M-V_Gibbs_energy_at_1_bar_kJ_per_mol": {"298 K": 31, "500 K": 65, "700 K": 99}, "D3(BJ)_dispersion's_part_of_PBE0's_value_kJ_per_mol": -12.0}, "saddle_in_PBE0-D3(BJ)": {"imaginary_wavenumber_cm⁻¹": 811, "breaking": [{"bond": "O–H", "length_Å": 1.188, "order": 0.43}, {"bond": "Nb–O", "length_Å": 2.183, "order": 0.38}], "forming": [{"bond": "O–H", "length_Å": 1.222, "order": 0.4}, {"bond": "Nb–O", "length_Å": 2.218, "order": 0.37}], "moving_hydrogen's_intrinsic_charge_e": 0.37, "centre's_intrinsic_charge_e": 1.8, "atoms_Å": "Nb 0.000 0.000 0.000; C 2.644 -0.939 1.403; O 1.695 -0.797 0.401; H 3.629 -1.117 0.963; H 2.413 -1.795 2.050; H 2.695 -0.035 2.020; C -0.075 -2.876 -1.097; O -0.559 -1.599 -0.827; H 0.957 -2.979 -0.746; H -0.101 -3.061 -2.175; H -0.699 -3.627 -0.604; C 1.922 1.521 -1.831; O 0.678 1.096 -1.365; H 2.137 2.530 -1.466; H 2.714 0.846 -1.491; H 1.915 1.541 -2.924; C -2.866 0.945 0.872; O -1.713 0.765 0.118; H -3.132 2.005 0.909; H -2.720 0.574 1.891; H -3.694 0.395 0.417; C 0.185 2.726 1.646; O 0.645 1.404 1.542; H 0.302 3.244 0.691; H -0.873 2.769 1.924; H 0.764 3.263 2.404; O -0.468 -0.530 2.102; H 0.092 0.515 2.172; H 0.056 -1.231 2.492"}}, "rates": {"method": "Transition-state theory for this one path, with no tunnelling or recrossing, for a free precursor molecule in 100 Pa of the co-reactant. It's capped where the step or its reverse would outrun the collisions of hard spheres 5 Å across. Where the two bind by over about 90 kJ/mol, most of the precursor can be held as their complex, and reacts more slowly than this. It's the forward rate alone, in the high-pressure limit, so a small molecule at a reactor's pressure can be far slower, and a surface far faster. The rates aren't checked against measurements, and an error of 10 kJ/mol changes one 8-fold at 300 °C. The methods share their entropies, whose error can be tenfold too, and isn't in the spread.", "200 °C": {"log10_of_the_rate_per_s": {"ωB97M-V": 3.3, "PBE0-D3(BJ)": 3.4, "r²SCAN-D4": 4.4, "ωB97M(2)": 3.2, "CCSD(T)": 3.4}, "spread_across_methods_in_powers_of_ten": 1.2, "in_ωB97M-V": {"set_by": "the saddle", "ΔH_kJ_per_mol": -19, "log10_of_the_prefactor_of_exp(−ΔH/RT)_per_s": 1.2}}, "300 °C": {"log10_of_the_rate_per_s": {"ωB97M-V": 3.0, "PBE0-D3(BJ)": 3.1, "r²SCAN-D4": 3.9, "ωB97M(2)": 2.9, "CCSD(T)": 3.1}, "spread_across_methods_in_powers_of_ten": 1.0, "in_ωB97M-V": {"set_by": "the saddle", "ΔH_kJ_per_mol": -18, "log10_of_the_prefactor_of_exp(−ΔH/RT)_per_s": 1.3}}, "400 °C": {"log10_of_the_rate_per_s": {"ωB97M-V": 2.8, "PBE0-D3(BJ)": 2.9, "r²SCAN-D4": 3.6, "ωB97M(2)": 2.7, "CCSD(T)": 2.9}, "spread_across_methods_in_powers_of_ten": 0.9, "in_ωB97M-V": {"set_by": "the saddle", "ΔH_kJ_per_mol": -18, "log10_of_the_prefactor_of_exp(−ΔH/RT)_per_s": 1.5}}}, "species": [{"species": "Nb(OMe)5", "name": "pentamethoxoniobium", "formula": "C5H15NbO5", "spin": "singlet", "starts_relaxed": {"by the learned potential": 40, "by DFT, until clearly higher": 1}, "in_PBE0-D3(BJ)": {"bonds_to_the_centre": [{"ligand": "OMe", "count": 1, "distances_Å": {"Nb–O": 1.897}, "bond_order": 0.93, "relaxed_force_constant_N_per_m": 337, "ligand's_intrinsic_charge_e": -0.34}, {"ligand": "OMe", "count": 3, "distances_Å": {"Nb–O": 1.914}, "bond_order": 0.88, "relaxed_force_constant_N_per_m": 291, "ligand's_intrinsic_charge_e": -0.38}, {"ligand": "OMe", "count": 1, "distances_Å": {"Nb–O": 1.883}, "bond_order": 0.94, "relaxed_force_constant_N_per_m": 365, "ligand's_intrinsic_charge_e": -0.34}], "angles_degrees": {"O–Nb–O": [85, 87, 89, 90, 93, 97, 118, 119, 122, 170]}, "centre's_charge_e": {"intrinsic": 1.81, "Bader": 2.86}, "dipole_moment_D": 0.94, "highest_filled_level_eV": -7.63, "orbital_gap_eV": 6.63, "zero_point_energy_kJ_per_mol": 549.4, "entropy_at_298_K_J_per_mol_K": 574, "strongest_harmonic_infrared_bands_[cm⁻¹,km/mol]": [[561, 559], [1137, 691], [1165, 514], [1185, 260], [3013, 301]], "atoms_Å": "Nb 0.000 0.000 0.000; C 2.302 -1.460 1.537; O 1.557 -0.976 0.471; H 3.353 -1.547 1.248; H 1.949 -2.448 1.849; H 2.224 -0.775 2.390; C -0.651 -2.983 0.063; O -0.991 -1.636 -0.087; H -0.932 -3.339 1.060; H 0.423 -3.144 -0.076; H -1.192 -3.579 -0.677; C 0.180 1.535 -2.641; O 0.664 0.729 -1.604; H 0.183 0.973 -3.578; H -0.840 1.869 -2.428; H 0.825 2.410 -2.758; C -3.062 0.629 -0.008; O -1.704 0.841 -0.207; H -3.640 1.121 -0.795; H -3.386 1.032 0.957; H -3.278 -0.446 -0.029; C -0.436 1.989 2.286; O 0.249 0.963 1.632; H 0.243 2.826 2.473; H -1.279 2.350 1.689; H -0.812 1.632 3.250"}}, {"species": "H2O", "name": "water", "formula": "H2O", "smiles": "O", "spin": "singlet"}, {"species": "Nb(OH)(OMe)4", "name": "hydroxotetramethoxoniobium", "formula": "C4H13NbO5", "spin": "singlet", "starts_relaxed": {"by the learned potential": 40, "by DFT, until clearly higher": 3}, "in_PBE0-D3(BJ)": {"bonds_to_the_centre": [{"ligand": "OH", "count": 1, "distances_Å": {"Nb–O": 1.948}, "bond_order": 0.84, "relaxed_force_constant_N_per_m": 301, "ligand's_intrinsic_charge_e": -0.43}, {"ligand": "OMe", "count": 4, "distances_Å": {"Nb–O": 1.894}, "bond_order": 0.94, "relaxed_force_constant_N_per_m": 354, "ligand's_intrinsic_charge_e": -0.33}], "angles_degrees": {"O–Nb–O": [81, 86, 92, 95, 116, 122, 168]}, "centre's_charge_e": {"intrinsic": 1.81, "Bader": 2.86}, "dipole_moment_D": 0.38, "highest_filled_level_eV": -7.8, "orbital_gap_eV": 6.91, "zero_point_energy_kJ_per_mol": 475.9, "entropy_at_298_K_J_per_mol_K": 532, "strongest_harmonic_infrared_bands_[cm⁻¹,km/mol]": [[553, 283], [1140, 361], [1165, 271], [1188, 479], [3015, 266]], "atoms_Å": "Nb 0.000 0.000 0.000; O -1.426 0.140 -1.320; H -1.716 -0.669 -1.743; C -0.503 -2.956 -1.046; O -0.014 -1.857 -0.369; H -1.300 -2.676 -1.752; H 0.293 -3.441 -1.619; H -0.923 -3.684 -0.344; C 2.690 1.318 -0.603; O 1.816 0.237 -0.459; H 3.062 1.360 -1.631; H 2.186 2.261 -0.368; H 3.543 1.195 0.070; C -1.054 2.909 -0.441; O -0.286 1.878 0.089; H -1.763 2.508 -1.172; H -0.412 3.646 -0.934; H -1.610 3.415 0.355; C -0.632 0.645 2.919; O -0.356 -0.204 1.843; H -0.623 1.693 2.602; H 0.119 0.505 3.701; H -1.615 0.408 3.335"}}, {"species": "MeOH", "name": "methanol", "formula": "CH4O", "smiles": "CO", "spin": "singlet"}], "run_times": ["search over shapes, conformers and spins, with the learned potential OrbMol-v2, 4 runs (3 to 26 atoms): 13 to 365 s each on 4 vCPUs (AMD EPYC).", "PBE0-D3(BJ) relaxations and vibrations, in the DFT code (26 atoms): 271 s on 16 vCPUs (AMD EPYC).", "single points in four functionals, with PBE0's charges and bond orders, in the DFT code, 2 runs (26 to 29 atoms): 135 to 146 s each on 16 vCPUs (AMD EPYC).", "PBE0-D3(BJ) relaxations and vibrations, in the DFT code, 2 runs (3 to 6 atoms): 7 to 16 s each on 4 vCPUs (AMD EPYC).", "single points in four functionals, with PBE0's charges and bond orders, in the DFT code, 2 runs (3 to 6 atoms): 13 to 20 s each on 4 vCPUs (AMD EPYC).", "PBE0-D3(BJ) relaxations and vibrations, in the DFT code (23 atoms): 850 s on 8 vCPUs (AMD EPYC).", "single points in four functionals, with PBE0's charges and bond orders, in the DFT code (23 atoms): 258 s on 8 vCPUs (AMD EPYC).", "PBE0 single points without and with spin–orbit coupling, in the DFT code, 3 runs (23 to 29 atoms): 25 to 57 s each on 8 vCPUs (AMD EPYC).", "CCSD(T) in a triple-zeta basis, and MP2 in a quadruple-zeta one, in the DFT code, 3 runs (23 to 29 atoms): 33 to 48 s each on one H200.", "PBE0 single points without and with spin–orbit coupling, in the DFT code, 2 runs (3 to 6 atoms): 3 to 7 s each on 4 vCPUs (AMD EPYC).", "CCSD(T) in a triple-zeta basis, and MP2 in a quadruple-zeta one, in the DFT code, 2 runs (3 to 6 atoms): 3 to 5 s each on 4 vCPUs (AMD EPYC).", "search for the saddle point, with the learned potential OrbMol-v2 (29 atoms): 1,986 s on 4 vCPUs (AMD EPYC).", "PBE0-D3(BJ) saddle search and vibrations, in the DFT code (29 atoms): 262 s on 16 vCPUs (AMD EPYC)."]}